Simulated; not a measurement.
{"formula": "K2NaNpF6", "space_group": "P2_1/c", "property": "relaxed structure and formation energy", "method": {"name": "r²SCAN", "program": "dft", "known_error": "On compounds of Pa to Cm in our tests, with or without rVV10, it missed over 50 measured formation enthalpies by 0.07 to 0.08 eV per atom and 147 volumes by 2.2% on average."}, "notes": ["A learned potential took the relaxation's first steps, and DFT finished it. No distortion of lower symmetry was looked for, except any that an order of spins or orbitals brings, so the crystal may be unstable against one.", "The values with spin–orbit coupling rest on a further run, with no atom moved and the spins started along c. All the others leave it out. With Pa to Cm we haven't tested the coupling's effect on the formation energy against measurement, and it can differ much between functionals and between programs.", "The hull is built from a list of measured and predicted phases of these elements, in the same method. Most of those were relaxed by a learned potential and then loosely by DFT, which in a few left the potential's cell as it was.", "In our tests the cohesive energies of Th to Cm missed by up to 1 eV per atom.", "A label such as F1 counts that element's sites, in the structure's order.", "The formation energy is relative to bcc K, bcc Na, α-Np and F₂ molecules.", "Our list of phases has no other structure of this formula, so none was compared.", "A partly filled 5f shell has several states in r²SCAN, and a calculation can end in one that is up to 0.1 eV per atom above the lowest, with another gap and another ranking of the magnetic orders.", "The moments on neptunium are the spins alone, without the orbital moment, which opposes the spin and is usually as large or larger. The real moments on neptunium, and their order, may be quite different, or they may vanish.", "Neptunium has no stable isotope, so this crystal is radioactive.", "With spin–orbit coupling a gap in r²SCAN is usually too narrow, so it needn't be nearer the real one than the gap without.", "r²SCAN can choose the wrong magnetic order, or give one to a crystal that really has none."], "caution": "Some of these results are doubtful; see the notes after them.", "structure": {"cell": {"a": 6.144, "b": 6.443, "c": 10.696, "beta": 124.69}, "sites": [["K", "4e", 0.2391, 0.0533, 0.7557], ["Na", "2a", 0, 0, 0], ["Np", "2d", 0.5, 0, 0.5], ["F", "4e", 0.1458, 0.2051, 0.4419], ["F", "4e", 0.2546, 0.7029, 0.4518], ["F", "4e", 0.3501, 0.0463, 0.2494]], "relaxed_in": "r²SCAN", "before_relaxation": {"source": "a calculated one from the Alexandria database", "space_group": "P2_1/c", "cell": {"a": 6.263, "b": 6.432, "c": 10.845, "beta": 124.55}, "sites": [["K", "4e", 0.2336, 0.0495, 0.7479], ["Na", "2a", 0, 0, 0], ["Np", "2d", 0.5, 0, 0.5], ["F", "4e", 0.1578, 0.2004, 0.4522], ["F", "4e", 0.2477, 0.71, 0.4457], ["F", "4e", 0.3505, 0.038, 0.2531]]}}, "values": {"formation_energy_eV_per_atom": -3.394, "energy_above_hull_meV_per_atom": 55, "cohesive_energy_eV_per_atom": 4.64, "band_gap_eV": 1.51, "gap_is_direct": true, "least_direct_gap_eV": 1.51, "density_g_per_cm3": 4.31, "volume_Å3_per_atom": 17.41, "magnetic_order": "ferromagnetic", "kind_of_order_is_decided_in_this_method": false, "net_moment_μB_per_formula_unit": 4.0, "formation_energy_with_spin_orbit_eV_per_atom": -3.368, "band_gap_with_spin_orbit_eV": 1.16, "dimensions_of_bonding": 3, "is_polar": false, "nearest_neighbours_Å": {"Na–F": 2.3, "Np–F": 2.3, "K–F": 2.63}, "neighbours": {"K": "8 F at 2.63 to 3.22 Å [1 more F at 3.65 Å]", "Na": "6 F (2 at 2.30, 2 at 2.31 and 2 at 2.33 Å) [NaF₆ octahedron]", "Np": "6 F (2 at 2.30 and 4 at 2.31 Å) [NpF₆ octahedron, angles 85 to 95°]", "F1": "1 Np at 2.31 Å, 1 Na at 2.33 Å and 3 K (1 at 2.67, 1 at 2.83 and 1 at 3.22 Å)", "F2": "1 Np at 2.31 Å, 1 Na at 2.31 Å and 3 K (1 at 2.63, 1 at 2.99 and 1 at 3.05 Å)", "F3": "1 Na at 2.30 Å, 1 Np at 2.30 Å and 2 K at 2.63 and 2.68 Å"}, "shortest_distances_of_other_pairs_Å": {"K–Np": 3.59, "K–Na": 3.65}, "lowest_mixture_of_other_formulas": [{"formula": "KNpF4", "space_group": "Cmmm", "share_of_atoms": 0.6, "formation_energy_eV_per_atom": -3.789, "structure_is_from": "Alexandria"}, {"formula": "KF", "space_group": "Fm-3m", "share_of_atoms": 0.2, "formation_energy_eV_per_atom": -2.929, "structure_is_from": "the Materials Project"}, {"formula": "NaF", "space_group": "Fm-3m", "share_of_atoms": 0.2, "formation_energy_eV_per_atom": -2.951, "structure_is_from": "the Materials Project"}], "energy_above_that_mixture_meV_per_atom": 55}, "notes_on_the_results": {"notes": ["The lowest orders that were compared lie within 1 meV per magnetic atom of each other, so in this method the crystal would order only below about 10 K, if at all, unless other pairs of spins couple more strongly.", "Through its 6 F, Na shares corners with 6 Np. Through its 6 F, Np shares corners with 6 Na. That count leaves out K.", "The magnetic order is undecided, since the lowest states are too close to rank with confidence.", "The gap depends on the order: in r²SCAN and on the same k-points, another state, with opposed spins and no net moment, has a gap that is 0.07 eV wider.", "The band gap is direct, at Γ. Both edges of the gap belong to the majority spin. The valence bands are as high at the zone-boundary point k = (0.5, 0, 0), to within 0.01 eV. r²SCAN puts the filled 5f levels of neptunium too high and the empty ones too low, so the real gap may be much wider than r²SCAN's, as it was by 1.5 to 2 eV in our tests of three dioxides. Here k is in the reciprocal axes of the conventional cell."]}, "run_times": {"relaxation_and_ground_state": ["The learned potential PET-OMat, first guess at the structure, which DFT may not use (20 atoms): 9 s on 4 vCPUs (Intel Xeon).", "r²SCAN single point, 6 runs (20 atoms, spin-polarised): from 2.0 min (36 k-points, light settings) to 10 min (36 k-points) on 4 vCPUs (Intel Xeon), summing to 21 min.", "r²SCAN single point, 10 runs (spin-polarised): from 32 s (20 atoms, 36 k-points, light settings) to 2.8 min (20 atoms, 120 k-points) on 16 vCPUs (Intel Xeon), summing to 17 min.", "r²SCAN relaxation (20 atoms, 36 k-points, spin-polarised, 7 steps): 6.1 min on 16 vCPUs (Intel Xeon).", "r²SCAN single point with band energies, 3 runs (20 atoms, spin-polarised): from 19 s (24 k-points, bands at 15 k-points) to 87 s (108 k-points, bands at 20 k-points) on 16 vCPUs, summing to 3.1 min.", "r²SCAN+SOC single point with band energies, 2 runs (20 atoms, 24 k-points): 7.5 min (with a search for the band edges over many further k-points) and 9.9 min (bands at 15 k-points) on 16 vCPUs.", "Together these used 13 vCPU-hours."]}}